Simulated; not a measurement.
{"formula": "SrPt2Al2", "space_group": "P4/nmm", "property": "relaxed structure and formation energy", "method": {"name": "r²SCAN", "program": "our DFT code", "known_error": "On alloys and other crystals with few anions or none in our tests, it missed measured formation enthalpies by 0.05 eV per atom and volumes by 1.5% on average. Its competing phases and elements may have used any of our builds. Put on one zero, their energies agreed within 0.13 meV per atom in nine of ten, but about one magnetic run in fifty ended in another state."}, "notes": ["A learned potential took the relaxation's first steps, and DFT finished it. No distortion of lower symmetry was looked for, except any that an order of spins or orbitals brings, so the crystal may be unstable against one.", "The values with spin–orbit coupling rest on a further run, with no atom moved. All the others leave it out. In our tests on six compounds, our DFT code and VASP differed by 0.01 eV per atom on average in the coupling's effect on the formation energy.", "The hull is built from a list of measured and predicted phases of these elements, in the same method. Most of those were relaxed by a learned potential and then loosely by DFT, which in a few left the potential's cell as it was.", "In our tests the cohesive energies of 22 transition metals missed by 0.4 eV per atom on average, and a compound carries its elements' errors in proportion.", "The states at the Fermi level are averaged over about 0.1 eV.", "A label such as Pt1 counts that element's sites, in the structure's order.", "The formation energy is relative to fcc Sr (ferromagnetic in r²SCAN, unlike the real metal; the moments lower that metal by about 8 meV per Sr atom), fcc Pt and fcc Al."], "structure": {"origin_choice": 2, "cell": {"a": 4.419, "c": 10.112}, "sites": [["Sr", "2c", 0.25, 0.25, 0.2439], ["Pt", "2a", 0.75, 0.25, 0], ["Pt", "2c", 0.25, 0.25, 0.6286], ["Al", "2b", 0.75, 0.25, 0.5], ["Al", "2c", 0.25, 0.25, 0.8805]], "relaxed_in": "r²SCAN", "before_relaxation": {"source": "a calculated one from the Alexandria database", "space_group": "P4/nmm", "origin_choice": 2, "cell": {"a": 4.435, "c": 10.195}, "sites": [["Sr", "2c", 0.25, 0.25, 0.2445], ["Pt", "2a", 0.75, 0.25, 0], ["Pt", "2c", 0.25, 0.25, 0.6285], ["Al", "2b", 0.75, 0.25, 0.5], ["Al", "2c", 0.25, 0.25, 0.879]]}}, "values": {"formation_energy_eV_per_atom": -1.06, "energy_above_hull_meV_per_atom": 11, "cohesive_energy_eV_per_atom": 5.13, "band_gap_eV": 0.0, "states_at_fermi_level_per_eV_per_atom": 0.47, "unenhanced_sommerfeld_coefficient_mJ_per_K2_per_mol_of_atoms": 1.11, "density_g_per_cm3": 8.94, "volume_Å3_per_atom": 19.74, "magnetic_order": "none", "formation_energy_with_spin_orbit_eV_per_atom": -1.036, "band_gap_with_spin_orbit_eV": 0.0, "states_at_fermi_level_with_spin_orbit_per_eV_per_atom": 0.46, "dimensions_of_bonding": 3, "is_polar": false, "nearest_neighbours_Å": {"Pt–Al": 2.52, "Sr–Pt": 3.31}, "neighbours": {"Sr": "8 Pt (4 at 3.31 and 4 at 3.38 Å) and 8 Al (4 at 3.37 and 4 at 3.40 Å)", "Pt1": "4 Al at 2.52 Å, 4 Pt at 3.12 Å and 4 Sr at 3.31 Å", "Pt2": "5 Al (1 at 2.55 and 4 at 2.56 Å) and 4 Sr at 3.38 Å", "Al1": "4 Pt at 2.56 Å, 4 Al at 3.12 Å and 4 Sr at 3.40 Å", "Al2": "5 Pt (4 at 2.52 and 1 at 2.55 Å) and 4 Sr at 3.37 Å"}, "lowest_mixture_of_other_formulas": [{"formula": "Sr4Pt9Al13", "space_group": "P-6m2", "share_of_atoms": 0.538, "formation_energy_eV_per_atom": -1.025, "structure_is_by_analogy": true}, {"formula": "SrPt3Al2", "space_group": "P6/mmm", "share_of_atoms": 0.29, "formation_energy_eV_per_atom": -1.106}, {"formula": "Sr2Pt2Al", "space_group": "C2/c", "share_of_atoms": 0.172, "formation_energy_eV_per_atom": -0.971, "structure_is_by_analogy": true}], "energy_above_that_mixture_meV_per_atom": -21}, "notes_on_the_results": {"notes": ["The crystal lies 11 meV per atom above another structure of this formula, one from OQMD in space group I4/mmm. That structure has a formation energy of −1.071 eV per atom and 19.8 Å³ per atom, and is listed with 5 atoms in its primitive cell. On its own mesh of k-points, that structure's gap is zero in r²SCAN.", "No lower state came from starting with parallel or opposed spins."]}, "run_times": {"relaxation_and_ground_state": ["The learned potential PET-MAD, first guess at the structure, which DFT may not use (10 atoms): 18 s on 4 vCPUs (AMD EPYC).", "Our DFT code, r²SCAN single point, 9 runs (10 atoms): from 9 s (192 k-points, light settings) to 22 s (192 k-points, spin-polarised, light settings) on 4 vCPUs (AMD EPYC), summing to 2.1 min.", "Our DFT code, r²SCAN single point, 3 runs (20 atoms, spin-polarised, light settings): from 12 s (98 k-points) to 16 s (96 k-points) on 16 vCPUs (AMD EPYC), summing to 40 s.", "Our DFT code, r²SCAN relaxation, 2 runs (10 atoms, 5 steps): 7 s (196 k-points) and 14 s (432 k-points) on 16 vCPUs (AMD EPYC).", "Our DFT code, r²SCAN single point with band energies (10 atoms, 256 k-points, bands at 115 k-points): 9 s on 16 vCPUs (AMD EPYC).", "Our DFT code, r²SCAN single point with density of states (10 atoms, 147 k-points, 1,176-point k-mesh for the density of states): 7 s on 16 vCPUs (AMD EPYC).", "Our DFT code, r²SCAN+SOC single point with density of states (10 atoms, 147 k-points, 1,176-point k-mesh for the density of states): 25 s on 16 vCPUs (AMD EPYC).", "Together these used 37 vCPU-minutes."]}}